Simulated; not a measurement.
{"formula": "Zr6MnAu", "space_group": "I4/mmm", "property": "relaxed structure and formation energy", "method": {"name": "r²SCAN", "program": "our DFT code", "known_error": "On magnetic metals in our tests, it missed measured formation enthalpies by 0.08 eV per atom and volumes by 2% on average. Its competing phases and elements may have used any of our builds. Put on one zero, their energies agreed within 0.13 meV per atom in nine of ten, but about one magnetic run in fifty ended in another state."}, "notes": ["A learned potential took the relaxation's first steps, and DFT finished it. No distortion of lower symmetry was looked for, except any that an order of spins or orbitals brings, so the crystal may be unstable against one.", "The values with spin–orbit coupling rest on a further run, with no atom moved and the spins started along c. All the others leave it out. In our tests on six compounds, our DFT code and VASP differed by 0.01 eV per atom on average in the coupling's effect on the formation energy.", "The hull is built from a list of measured and predicted phases of these elements, in the same method. Most of those were relaxed by a learned potential and then loosely by DFT, which in a few left the potential's cell as it was.", "In our tests the cohesive energies of 22 transition metals missed by 0.4 eV per atom on average, and a compound carries its elements' errors in proportion.", "The states at the Fermi level are averaged over about 0.1 eV.", "A label such as Zr1 counts that element's sites, in the structure's order.", "The formation energy is relative to ω-Zr (lower in r²SCAN than its usual form), antiferromagnetic δ-Mn (lower in r²SCAN than its usual form) and fcc Au.", "Our list of phases has no other structure of this formula, so none was compared.", "r²SCAN can give a metal moments that are too large, or that the real one lacks, and can choose the wrong order."], "caution": "Some of these results are doubtful; see the notes after them.", "values": {"formation_energy_eV_per_atom": -0.106, "energy_above_hull_meV_per_atom": 114, "cohesive_energy_eV_per_atom": 5.2, "band_gap_eV": 0.0, "states_at_fermi_level_per_eV_per_atom": 0.94, "unenhanced_sommerfeld_coefficient_mJ_per_K2_per_mol_of_atoms": 2.21, "density_g_per_cm3": 7.81, "volume_Å3_per_atom": 21.24, "magnetic_order": "ferromagnetic", "kind_of_order_is_decided_in_this_method": false, "net_moment_μB_per_formula_unit": 2.4, "formation_energy_with_spin_orbit_eV_per_atom": -0.117, "band_gap_with_spin_orbit_eV": 0.0, "states_at_fermi_level_with_spin_orbit_per_eV_per_atom": 0.96, "dimensions_of_bonding": 3, "is_polar": false, "nearest_neighbours_Å": {"Zr–Au": 2.93, "Zr–Mn": 2.93, "Zr–Zr": 3.11}, "neighbours": {"Zr1": "12 Zr (4 at 3.11, 4 at 3.17 and 4 at 3.36 Å)", "Zr2": "2 Mn at 2.93 Å, 2 Au at 2.93 Å and 9 Zr at 3.11 to 3.42 Å", "Mn": "8 Zr at 2.93 Å and 4 Au at 3.36 Å", "Au": "8 Zr at 2.93 Å and 4 Mn at 3.36 Å"}, "lowest_mixture_of_other_formulas": [{"formula": "Zr3Au", "space_group": "Pm-3n", "share_of_atoms": 0.5, "formation_energy_eV_per_atom": -0.375, "structure_is_from": "the Materials Project"}, {"formula": "Zr", "share_of_atoms": 0.312}, {"formula": "ZrMn2", "space_group": "P6_3/mmc", "share_of_atoms": 0.188, "formation_energy_eV_per_atom": -0.171, "structure_is_from": "the Materials Project"}], "energy_above_that_mixture_meV_per_atom": 114}, "structure": {"cell": {"a": 4.752, "c": 15.048}, "sites": [["Zr", "4e", 0, 0, 0.2466], ["Zr", "8g", 0, 0.5, 0.1136], ["Mn", "2a", 0, 0, 0], ["Au", "2b", 0, 0, 0.5]], "relaxed_in": "r²SCAN", "before_relaxation": {"source": "a guess, made by putting other elements into a known structure and scaling its cell", "space_group": "I4/mmm", "cell": {"a": 4.638, "c": 15.2}, "sites": [["Zr", "4e", 0, 0, 0.2484], ["Zr", "8g", 0, 0.5, 0.1082], ["Mn", "2a", 0, 0, 0], ["Au", "2b", 0, 0, 0.5]]}}, "notes_on_the_results": {"notes": ["The magnetic order is undecided, since the lowest states are too close to rank with confidence."]}, "run_times": {"relaxation_and_ground_state": ["The learned potential PET-OMat, first guess at the structure, which DFT may not use (8 atoms): 10 s on 4 vCPUs (AMD EPYC).", "Our DFT code, r²SCAN single point, 6 runs (spin-polarised): from 13 s (8 atoms, 75 k-points) to 55 s (16 atoms, 128 k-points, light settings) on 4 vCPUs (Intel Xeon), summing to 3.1 min.", "Our DFT code, r²SCAN single point, 5 runs (spin-polarised): from 14 s (16 atoms, 128 k-points, light settings) to 1.8 min (32 atoms, 128 k-points) on 16 vCPUs, summing to 3.0 min.", "Our DFT code, r²SCAN relaxation, 3 runs (spin-polarised): from 8 s (8 atoms, 243 k-points, 6 steps) to 82 s (32 atoms, 128 k-points, 5 steps) on 16 vCPUs, summing to 2.1 min.", "Our DFT code, r²SCAN single point with band energies (8 atoms, 512 k-points, bands at 128 k-points, spin-polarised): 14 s on 16 vCPUs (AMD EPYC).", "Our DFT code, r²SCAN single point with density of states (8 atoms, 147 k-points, 1,176-point k-mesh for the density of states, spin-polarised): 11 s on 16 vCPUs (AMD EPYC).", "Our DFT code, r²SCAN+SOC single point with density of states (8 atoms, 147 k-points, 1,176-point k-mesh for the density of states): 21 s on 16 vCPUs (AMD EPYC).", "Together these used 1.8 vCPU-hours."]}}